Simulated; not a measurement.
{"formula": "CrFeRh6", "space_group": "P4/mmm", "property": "orbital make-up of the electronic states", "method": {"name": "r²SCAN, with Löwdin's projections of the states", "program": "our DFT code", "known_error": "In our tests on 61 crystals, our DFT code and VASP agreed within 0.05 eV on a centre and 1 point on a share nine times in ten, but another choice of orbitals often changes a share by 10 to 60% of itself, and typically moves a centre by 0.1 eV, or by 0.3 for an early metal's d and 0.7 for a metal's p."}, "notes": ["Our DFT code projects the states on free atoms' orbitals, made orthogonal by Löwdin's method, and our own script averages over energy, so counts and shares are approximate.", "A shell's centre is the mean energy of the middle 80% of its filled states, over all its element's atoms, and its marks are the means around their 10% and 90% points. Its count includes its share of the bonds, so a formally empty shell has one too.", "Energies are from the Fermi level, and states are counted down to −12 eV, or −17 for Cr 3d. A shell may have gaps between its marks, so its centre is a mean and needn't be a level. Weight in a distant band can pull a mark far out, and the centre too.", "Densities of states are of both spins, and are converged to about 5%, except beside narrow peaks and in dips. Those at the Fermi level are averaged over about 0.1 eV, so beside a steep edge they take in its tail.", "The rest of the states lies in shells that aren't named, such as most elements' outer s, or in no orbital, as between the atoms. Most metals' empty p shells aren't projected on, so their neighbours' counts and shares take in part of that weight.", "The remaining notes are on the crystal's structure and ground state.", "r²SCAN puts the magnetic metals Cr, Fe and Co too low in energy beside many of their compounds, so one that has been made can seem unstable, most of all where that element is among its competing phases.", "r²SCAN can give a metal moments that are too large, or that the real one lacks, and can choose the wrong order."], "structure": {"cell": {"a": 3.777, "c": 7.577}, "sites": [["Cr", "1a", 0, 0, 0], ["Fe", "1b", 0, 0, 0.5], ["Rh", "1c", 0.5, 0.5, 0], ["Rh", "1d", 0.5, 0.5, 0.5], ["Rh", "4i", 0, 0.5, 0.2488]], "relaxed_in": "r²SCAN", "starting_structure": "a calculated one from the Alexandria database"}, "values": {"filled_shells": {"Cr 3d": {"electrons_per_atom": 4.9, "centre_eV": -2.33, "lower_mark_eV": -4.9, "upper_mark_eV": -0.5}, "Fe 3d": {"electrons_per_atom": 6.4, "centre_eV": -3.58, "lower_mark_eV": -5.4, "upper_mark_eV": -1.0}, "Rh 4d": {"electrons_per_atom": 8.2, "centre_eV": -2.99, "lower_mark_eV": -5.3, "upper_mark_eV": -0.8}}, "states_at_the_fermi_level_per_eV_per_atom": 0.81, "mean_states_per_eV_per_atom_in_ranges_from_the_fermi_level": {"−1.5 to 0 eV": 1.32, "−0.3 to 0 eV": 0.89, "0 to 0.3 eV": 0.88, "0 to 1.5 eV": 0.98}, "shares_at_the_fermi_level_percent": {"Rh 4d": 68, "Cr 3d": 14, "Fe 3d": 8, "the rest": 10}, "states_at_the_fermi_level_per_eV_per_atom_of_its_element": {"Cr 3d": 0.88, "Fe 3d": 0.54, "Rh 4d": 0.74}}, "ground_state": {"method": "r²SCAN", "program": "our DFT code", "energy_above_hull_meV_per_atom": 11, "magnetic_order": "ferrimagnetic"}, "notes_on_the_results": {"notes": ["Within 1.5 eV of the Fermi level the density of states, per eV and atom and averaged over about 0.1 eV, is highest (1.71) at −1.10 eV. Within 1.5 eV of the Fermi level it is lowest (0.81) at the Fermi level."]}, "run_times": {"this_property": ["Our DFT code, r²SCAN single point with density of states (8 atoms, 500 k-points, 2,601-point k-mesh for the density of states, spin-polarised): 37 s on 16 vCPUs (AMD EPYC)."]}}